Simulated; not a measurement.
{"formula": "RaPbI4", "space_group": "C2/m", "property": "refractive index and optical absorption", "method": {"name": "r²SCAN with spin–orbit coupling, by independent particles, with the shift that would give HSE06's gap without the coupling, and without excitons, local fields or phonons", "program": "dft", "known_error": "In our tests it missed 15 measured gaps of compounds of Tl, Pb or Bi by 0.4 eV on average, mostly too low, and eight refractive indices were 4% too high."}, "notes": ["Each transition is smeared by 0.1 eV, which limits how well an onset is placed.", "Local fields would lower the index and the absorption most for light polarised perpendicular to its layers. In our tests on four layered semiconductors, that index less the one within the layers was 0.2 to 0.6 too high, so a large birefringence may be half the real one, and a small one many times too small or of the wrong sign.", "In our tests on five halides of Tl or Pb, HSE06's gap with the coupling was 0.4 to 1.0 eV narrower than the measured one.", "The remaining notes are on the crystal's structure and ground state.", "Nearly all the compounds of Ra from which the hull is built are copies of like elements' compounds, so a missing competing phase is likelier than usual.", "Without spin–orbit coupling, the gap in r²SCAN+rVV10 of a halide of Tl or Pb is typically about 10% too narrow.", "With spin–orbit coupling a gap in r²SCAN+rVV10 is usually too narrow, so it needn't be nearer the real one than the gap without."], "structure": {"cell": {"a": 16.335, "b": 4.893, "c": 8.626, "beta": 122.56}, "sites": [["Ra", "2a", 0, 0, 0], ["Pb", "2d", 0, 0.5, 0.5], ["I", "4i", 0.1311, 0, 0.4881], ["I", "4i", 0.3661, 0, 0.0579]], "relaxed_in": "r²SCAN+rVV10", "starting_structure": "a guess, made by putting other elements into another crystal's structure, with its cell estimated from like compounds, by learned potentials and a fit to DFT's volumes"}, "values": {"refractive_index_at_long_wavelengths": 2.16, "electronic_permittivity": 4.67, "refractive_index_at_589_nm": 2.33, "refractive_index_at_589_nm_by_polarisation": {"at 19° from a": 2.26, "at 14° from c": 2.33, "along b": 2.4}, "birefringence_at_long_wavelengths": 0.094, "birefringence_at_589_nm": 0.139, "abbe_number": 7.6, "onset_of_direct_absorption_at_1_per_μm_eV": 2.89, "onset_above_band_gap_eV": 0.16, "onset_of_direct_absorption_at_10_per_μm_eV": 3.2, "direct_absorption_at_589_nm_per_μm": 0, "efficiency_of_an_ideal_solar_cell_0.5_μm_thick_by_direct_absorption_percent": 5.5}, "ground_state": {"method": "r²SCAN+rVV10", "program": "dft", "energy_above_hull_meV_per_atom": 84, "magnetic_order": "none"}, "notes_on_the_results": {"notes": ["Every transition is moved up by 0.39 eV, which without the coupling would make the least direct gap 3.52 eV, as in HSE06. The coupling narrows r²SCAN's least direct gap by 0.62 eV, to 2.51 eV, which the shift makes 2.89 eV. It narrows r²SCAN's band gap by 0.58 eV, and the same change turns the 3.31 eV in HSE06 into 2.73 eV.", "All polarisations reach 1 per μm together, at 2.89 eV.", "Up to 10 eV, the mean ε₂, smoothed by 0.1 eV, has peaks of 5.3 at 3.8 eV, 5.8 at 5.1 eV and 4.5 at 8.0 eV.", "Sunlight (AM1.5G) offers 3.7 mA/cm² above the band gap of 2.73 eV, of which a film 500 nm thick on a mirror, with no reflection at its front, absorbs 2.5 by direct transitions. With only the radiative loss of a perfect absorber with that gap, a film's efficiency would be 5.5%.", "Without the coupling, by the same functional and shift, absorption would reach 1 per μm at 3.53 eV, which is 0.22 eV above its band gap of 3.31 eV; the spread between polarisations would be 0.33 eV; the index at 589 nm would be 2.22; the Abbe number would be 13.1; a film's efficiency would be 1.0%."]}, "run_times": {"this_property": ["r²SCAN single point, 2 runs (6 atoms): 19 s (45 k-points) and 42 s (135 k-points) on 4 vCPUs (Intel Xeon).", "r²SCAN single point with band energies, 3 runs (6 atoms, 45 k-points): from 19 s (bands at 26 k-points) to 52 s (bands at 91 k-points) on 4 vCPUs (Intel Xeon), summing to 95 s.", "HSE06 single point with band energies (6 atoms, 45 k-points, bands at 8 k-points): 31 s on 16 vCPUs (Intel Xeon).", "r²SCAN+SOC single point with band energies (6 atoms, 45 k-points, with a search for the band edges over many further k-points): 4.9 min on 16 vCPUs (Intel Xeon).", "r²SCAN+SOC single point with independent-particle optics (6 atoms, 45 k-points, 1,215-point k-mesh for the optics, 106 empty bands): 51 min on 16 vCPUs (Intel Xeon).", "r²SCAN single point with independent-particle optics (6 atoms, 45 k-points, 1,215-point k-mesh for the optics, 53 empty bands): 3.1 min on 16 vCPUs (Intel Xeon).", "r²SCAN single point with independent-particle optics (6 atoms, 60 k-points, 53 empty bands, k·p interpolation between the k-points): 8.9 min on 4 vCPUs (Intel Xeon).", "Together these used 17 vCPU-hours."]}}